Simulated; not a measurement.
{"formula": "TaMoN", "space_group": "P4/nmm", "property": "surface energy and work function", "of": {"face": "(1 0 0)", "termination": "half a plane of TaMoN, with TaMoN at 1.54 Å beneath it as cut"}, "method": {"name": "r²SCAN on a slab", "program": "dft", "known_error": "In our r²SCAN tests, work functions were 0.2 eV too low on average and up to 0.7 (37 faces of 16 crystals), and five elements' mean surface energies within 21% of measurement; compounds' are untested."}, "notes": ["The surface stress is rough: in our test on one face of a metal, it went from 0.8 to 1.9 N/m with the mesh and the thickness.", "The cut leaves half of one plane on each side, and a face that ends in a whole plane can have very different values.", "The cut breaks 20.8 Mo–Mo (2.65 to 3.08 Å), 20.8 Ta–Ta (3.08 to 3.39 Å), 16.6 Ta–Mo (2.86 Å) and 16.6 Ta–N (2.20 Å) bonds per nm², for the two new faces together.", "The slab is bare and stoichiometric. A learned potential (PET-OMat) chose its cut and starting positions, from which r²SCAN relaxed it. A reconstruction may have been missed, and no other thickness was tried.", "The values leave out spin–orbit coupling."], "values": {"surface_energy_J_per_m2": 3.25, "work_function_eV": 3.6, "tensile_surface_stress_averaged_over_directions_N_per_m": 3.3, "outer_atoms_move_out_from_slab_middle_A": {"Ta": -0.38, "Mo": -0.11, "N": -0.12}}, "structure": {"origin_choice": 2, "cell": {"a": 3.077, "c": 7.814}, "sites": [["Ta", "2c", 0.25, 0.25, 0.1664], ["Mo", "2c", 0.25, 0.25, 0.597], ["N", "2c", 0.25, 0.25, 0.8768]], "relaxed_in": "r²SCAN", "starting_structure": "a measured one from the Crystallography Open Database", "slab": {"atoms": 60, "thickness_A": 15.4, "surface_cell": {"a": 6.15, "b": 7.81, "gamma": 90.0}}}, "ground_state": {"method": "r²SCAN", "program": "dft", "energy_above_hull_meV_per_atom": 19, "magnetic_order": "none"}, "notes_on_the_results": {"notes": ["Another cut of this face gives 3.39 J/m²."]}, "run_times": {"this_property": ["The learned potential PET-OMat, screening and relaxations of candidate slabs, 3 runs (at most 112 atoms): from 27 s (1 face) to 68 s (13 faces) on 16 vCPUs (Intel Xeon), summing to 2.1 min.", "r²SCAN relaxation in a fixed cell, 5 runs (cell with vacuum): from 14 s (12 atoms, 144 k-points, 5 steps) to 20 min (60 atoms, 30 k-points, 9 steps) on 16 vCPUs (AMD EPYC), summing to 24 min.", "r²SCAN single point, 4 runs: from 7 s (6 atoms, 2,916 k-points) to 21 s (6 atoms, 2,898 k-points) on 4 vCPUs (AMD EPYC), summing to 52 s.", "r²SCAN single point, 5 runs: from 10 s (12 atoms, 1,386 k-points) to 1.9 min (60 atoms, 63 k-points, cell with vacuum) on 16 vCPUs (AMD EPYC), summing to 3.9 min.", "Together these used 8.1 vCPU-hours.", "These runs were for 5 cuts of its faces together."]}}